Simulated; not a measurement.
{"formula": "MoTe2", "space_group": "P6_3/mmc", "property": "a dopant's or impurity's charge states, levels and formation energy", "of": {"defect": "interstitial O"}, "series": ["Guests between the atoms in MoTe2 (P6_3/mmc)", "O between the atoms in different crystals"], "results": {"r²SCAN+rVV10": {"method": {"name": "r²SCAN+rVV10 supercell at one k-point, searched from several starting structures in PBEsol, corrected for its size, and set against HSE06's band edges, with the energies of the states that are stable or nearly so from a larger supercell of 114 atoms at four k-points", "program": "VASP 6.6.1 for the supercells and the alignment of the band edges, and our DFT code for the host's permittivities, gap in HSE06 and competing phases, with our own scripts for the search, the relaxations and the size correction", "known_error": "As it's run here, against 10 measured levels of interstitials (all in Si or Ge), this method was 0.08 eV off on average, or 7% of the gap (18% at worst), where guessing mid-gap is 27% off. Any that it didn't find in the gap (2) count as at its edge. That passed our mark. The tests of the method as it's run here weren't blind: the calculation, and our rules for which values count, were refined after results on those cases had been seen, though nothing was fitted to them. Formation energies were checked only for 8 interstitial 3d metals in Si, and were 0.43 eV (16%) from measured ones on average, and mostly too low.", "formation_energies": "They are VASP's, all raised by 0.08 eV, which is our DFT code's difference from it on single points at a charge of 0, each with its own elements. That is because VASP's PAW files here are lighter."}, "values": {"host_band_gap_in_HSE06_eV": 1.19, "stable_charges": [0, -1], "further_charges_may_be_stable": true, "transition_levels": [{"charges": "0/-1", "above_valence_band_eV": 1.18, "below_conduction_band_eV": 0.01}], "formation_energy_with_fermi_level_at_valence_band_top_eV": {"0": 2.07, "-1": 3.25, "-2": 4.8}, "formation_energy_with_fermi_level_in_mid_gap_eV": 2.07, "growth_for_these_energies": {"favours_the_defect": "most", "chemical_potentials_from_elements_at_0_K_eV": {"O": -2.78}, "in_equilibrium_with": ["elemental Te", "solid MoO₂ from the Materials Project"]}, "unpaired_electrons": {"0": 0, "-1": 1}}, "bader_charges": {"method": "Bader's partition of r²SCAN+rVV10's density in our DFT code, on VASP's structures and spins, in units of e. They are usually much smaller than formal charges.", "by_the_cell's_charge": {"0": {"guest": -1.17, "nearest_neighbours": [{"element": "Mo", "count": 3, "mean_charge": 0.97, "in_the_perfect_crystal": 0.68}]}, "−1": {"guest": -1.17, "nearest_neighbours": [{"element": "Mo", "count": 3, "mean_charge": 0.94, "in_the_perfect_crystal": 0.68}]}}}, "second_code": {"method": "Our DFT code repeated the stable states in r²SCAN+rVV10 as single points on VASP's structures and spins, with its own PAW files and its own energies of the elements. It then searched each for a lower electronic state, with the spin free and the atoms held. The structures, the band edges, any change in a larger supercell and any hydrogen-like estimate are taken from the first calculation, so those aren't checked.", "levels_above_valence_band": {"(0/−1)": {"VASP_eV": 1.18, "dft_eV": 1.19, "difference_as_percent_of_the_gap": 0.7}}, "formation_energy_from_the_elements_in_mid_gap": {"VASP_eV": -0.79, "dft_eV": -0.71, "difference_as_percent": 9.6}, "search_by_charge": {"0": "It found no state more than 0.05 eV lower.", "−1": "It found no state more than 0.05 eV lower."}}, "g0w0": {"method": "Our DFT code ran G₀W₀ from r²SCAN, without spin–orbit coupling, on the host's own cell, with a k-mesh of 5×5×2, and on the defect's closed shells, with the supercell's 54 sites and one k-point. A closed shell's quasiparticle gives the level with the atoms held, and our own code corrects that for the cell's size, taking its charge as a point. It also adds the change that treating the layers as dielectric slabs makes to r²SCAN+rVV10's level in that cell. VASP's energy of the relaxation that follows is added where an electron leaves, and subtracted where one arrives. A level that takes several electrons at once is the mean of its steps. These levels weren't converged in the cell's size or checked against measurements, and a d or f level can depend strongly on the functional from which G₀W₀ starts.", "host's_gap_eV": 1.09, "levels": {"(0/−1)": {"r²SCAN+rVV10's_level_as_percent_of_HSE06's_gap": 99, "G₀W₀'s_level_above_its_valence_band_eV": 1.12, "as_percent_of_its_gap": 103, "steps": [{"from_charge": 0, "to_charge": -1, "G₀W₀'s_level_with_the_atoms_held_eV": 1.16, "r²SCAN+rVV10's_relaxation_energy_eV": 0.03, "change_in_a_larger_supercell_eV": -0.01}]}}}}, "HSE06": {"method": {"name": "HSE06 supercell at one k-point, with the atoms relaxed from where r²SCAN+rVV10 left them after a search in PBEsol, and corrected for its size, with r²SCAN+rVV10's changes of energy in a larger supercell of 114 atoms at four k-points", "program": "Our DFT code, after the semilocal runs in VASP 6.6.1, with our own scripts for the search, the relaxations and the size correction", "known_error": "As it's run here, against 9 measured levels of interstitials (all in Si or Ge), this method was 0.13 eV off on average, or 12% of the gap (28% at worst), where guessing mid-gap is 26% off. Any that it didn't find in the gap (2) count as at its edge. That missed our pass mark, since it lacked over a fifth of the levels. It gave no value for 1 more. The tests of the method as it's run here weren't blind: the calculation, and our rules for which values count, were refined after results on those cases had been seen, though nothing was fitted to them."}, "values": {"host_band_gap_eV": 1.21, "stable_charges": [0, -1], "further_charges_may_be_stable": true, "transition_levels": [{"charges": "0/-1", "above_valence_band_eV": 1.09, "below_conduction_band_eV": 0.12}]}}, "DD-RSH-CAM": {"method": {"name": "DD-RSH-CAM supercell at one k-point, with the atoms relaxed from where r²SCAN+rVV10 left them after a search in PBEsol, and also from where the other hybrid did, and corrected for its size, with r²SCAN+rVV10's changes of energy in a larger supercell of 114 atoms at four k-points", "program": "Our DFT code, after the semilocal runs in VASP 6.6.1, with our own scripts for the search, the relaxations and the size correction", "known_error": "As it's run here, against 9 measured levels of interstitials (all in Si or Ge), this method was 0.23 eV off on average, or 20% of the gap (54% at worst), and mostly too high, where guessing mid-gap is 26% off. Any that it didn't find in the gap (2) count as at its edge. That missed our pass mark, since it lacked over a fifth of the levels. It gave no value for 1 more. The tests of the method as it's run here weren't blind: the calculation, and our rules for which values count, were refined after results on those cases had been seen, though nothing was fitted to them."}, "values": {"host_band_gap_eV": 1.14, "stable_charges": null, "transition_levels": [{"charges": "0/-1", "above_valence_band_eV": null, "below_conduction_band_eV": null}]}}}, "formation_energy_from_the_elements_in_mid_gap": {"about": "The guest comes from its element at 0 K, and any atom that it replaces returns to its own, so no compound limits their chemical potentials. The Fermi level is in the middle of HSE06's gap, and each method has its own lowest charge there. The elements have r²SCAN's structures and magnetic orders in each method, but for weak moments and moves worth under 0.05 eV, and any change that r²SCAN found in a larger supercell is added in each. Unless it's noted otherwise, the r²SCAN and rev-vdW-DF2 values are VASP's, shifted by our DFT code's difference from it on single points in r²SCAN. The HSE06 value comes from the same code and supercells as its levels, with no dispersion forces. The rev-vdW-DF2 value comes from single points in VASP on r²SCAN's structures and spins, at each charge within 0.5 eV of the lowest in r²SCAN. HSE06's and rev-vdW-DF2's formation energies haven't been checked against measurements.", "r²SCAN+rVV10": {"program": "VASP, shifted towards our DFT code", "charge": 0, "energy_eV": -0.71}, "HSE06": {"program": "our DFT code", "charge": 0, "energy_eV": -0.18, "by_charge_with_fermi_level_at_valence_band_top_eV": {"0": -0.18, "−1": 0.92}}, "rev-vdW-DF2": {"program": "VASP, shifted towards our DFT code", "charge": 0, "energy_eV": -0.92}, "agreement": {"on_the_sign": "they agree", "spread_eV": 0.74, "spread_as_percent_of_the_mean_size": 123}}, "explaining_quantities": {"about": "These are for the first supercell, and the charges that came out stable, except those whose energy is only an estimate. Each functional relaxes from the last one's structure, and stops once it's predicted to gain under 8 meV more (16 in r²SCAN, after its first step), so distances may be a few hundredths of an Å off its own minimum, or still the last one's. One k-point can split bonds that should be equal, by as much as 6% for a soft centre in a narrow gap, and so a splitting of that size doesn't show a real distortion. A guest's move off its site may be false too. Orbitals are Kohn–Sham ones at the supercell's one k-point, which misses the band edges, and count from that functional's own valence-band top with no correction for the cell's charge, so they aren't transition levels. The nearest atoms needn't all be bonded.", "host_band_edges_on_r²SCAN+rVV10's_structure_with_the_mean_potentials_aligned": {"r²SCAN+rVV10": {"valence_band_top_eV": 0.0, "conduction_band_bottom_eV": 0.86}, "HSE06": {"valence_band_top_eV": -0.25, "conduction_band_bottom_eV": 0.94}}, "host_static_permittivity_in_r²SCAN_principal_values": [8.9, 20.4, 20.4], "r²SCAN+rVV10": {"moments_and_shares": "within VASP's atomic spheres", "by_charge": {"0": {"no_atom_moved_in_this_functional": true, "nearest_atoms_Å": {"Mo": [2.06, 2.06, 2.06], "Te": [2.83]}, "largest_move_of_a_host_atom_Å": 0.12, "the_cell's_moment_μB": 0, "highest_filled_orbital": {"eV": 0.02, "percent_on_the_guest": 16}, "lowest_empty_orbital": {"eV": 0.92, "percent_on_the_guest": 1}}, "-1": {"no_atom_moved_in_this_functional": true, "nearest_atoms_Å": {"Mo": [2.07, 2.09, 2.09], "Te": [2.8]}, "largest_move_of_a_host_atom_Å": 0.11, "the_cell's_moment_μB": 1, "moment_on_the_guest_μB": 0.0, "highest_filled_orbital": {"eV": 0.88, "percent_on_the_guest": 1}, "lowest_empty_orbital": {"eV": 1.1, "percent_on_the_guest": 0}}}}, "HSE06": {"moments_and_shares": "Hirshfeld's and Voronoi's, in our DFT code", "by_charge": {"0": {"no_atom_moved_in_this_functional": true, "nearest_atoms_Å": {"Mo": [2.05, 2.06, 2.06], "Te": [2.81]}, "largest_move_of_a_host_atom_Å": 0.12, "the_cell's_moment_μB": 0, "highest_filled_orbital": {"eV": -0.03, "percent_on_the_guest": 9}, "lowest_empty_orbital": {"eV": 1.29, "percent_on_the_guest": 2}}, "-1": {"nearest_atoms_Å": {"Mo": [2.07, 2.09, 2.09], "Te": [2.79]}, "largest_move_of_a_host_atom_Å": 0.1, "the_cell's_moment_μB": 1, "moment_on_the_guest_μB": 0.0, "highest_filled_orbital": {"eV": 0.88, "percent_on_the_guest": 2}, "lowest_empty_orbital": {"eV": 1.47, "percent_on_the_guest": 0}}}}, "DD-RSH-CAM": {"moments_and_shares": "Hirshfeld's and Voronoi's, in our DFT code", "by_charge": {"0": {"is_settled": false, "no_atom_moved_in_this_functional": true, "nearest_atoms_Å": {"Mo": [2.05, 2.06, 2.06], "Te": [2.81]}, "largest_move_of_a_host_atom_Å": 0.12, "the_cell's_moment_μB": 0, "highest_filled_orbital": {"eV": -0.01, "percent_on_the_guest": 8}, "lowest_empty_orbital": {"eV": 1.22, "percent_on_the_guest": 2}}, "-1": {"is_settled": false, "nearest_atoms_Å": {"Mo": [2.02, 2.03, 2.07], "Te": [2.78]}, "largest_move_of_a_host_atom_Å": 0.18, "the_cell's_moment_μB": 1, "moment_on_the_guest_μB": 0.01, "highest_filled_orbital": {"eV": 0.47, "percent_on_the_guest": 1}, "lowest_empty_orbital": {"eV": 1.4, "percent_on_the_guest": 0}}}}}, "structure": {"host": {"relaxed_in": "r²SCAN+rVV10", "relaxed_by": "our DFT code", "cell": {"a": 3.542, "c": 14.181}, "sites": [["Mo", "2c", "1/3", "2/3", 0.25], ["Te", "4f", "1/3", "2/3", 0.6235]], "starting_structure": "a measured one from the Crystallography Open Database"}, "defect_in_r²SCAN+rVV10": {"supercell_vectors_Å": [[10.627, 0.0, 0.0], [5.313, 9.203, 0.0], [0.0, 0.0, 14.181]], "the_16_nearest_atoms_from_the_guest_by_charge_Å": {"0": [["Mo", -1.78, -1.03, 0.0], ["Mo", 0.01, 2.06, 0.0], ["Mo", 1.79, -1.02, 0.0], ["Te", 0.01, -2.14, -1.85], ["Te", -1.85, 1.08, -1.85], ["Te", -1.84, 1.08, 1.86], ["Te", 0.01, -2.14, 1.86], ["Te", 1.86, 1.08, -1.85], ["Te", 1.86, 1.07, 1.86], ["Mo", 3.55, 2.05, 0.01], ["Mo", -3.56, 2.06, 0.01], ["Mo", 0.0, -4.11, 0.01], ["Te", -3.52, -2.03, -1.82], ["Te", -3.51, -2.03, 1.83], ["Te", 3.56, -2.03, -1.8], ["Te", 3.56, -2.03, 1.81]], "-1": [["Mo", -1.79, -1.03, 0.0], ["Mo", 1.8, -1.06, 0.0], ["Mo", -0.01, 2.09, 0.01], ["Te", 1.84, 1.07, -1.82], ["Te", 1.84, 1.06, 1.83], ["Te", 0.0, -2.14, -1.85], ["Te", -1.85, 1.07, -1.85], ["Te", -1.85, 1.07, 1.86], ["Te", 0.0, -2.14, 1.86], ["Mo", -3.57, 2.04, 0.0], ["Mo", -0.02, -4.12, 0.0], ["Mo", 3.57, 2.06, 0.0], ["Te", -3.55, -2.05, -1.8], ["Te", -3.55, -2.04, 1.81], ["Te", 3.55, -2.04, -1.82], ["Te", 3.55, -2.04, 1.83]]}}}, "notes": {"on all the methods": ["Charges from +2 to −2 were calculated, in a supercell of 54 atoms whose images lie 10.6 Å apart. There, at one mean-value k-point, away from Γ, VASP relaxed 82 defect structures with PBEsol, and then, with r²SCAN+rVV10, the best at each charge that the defect held. A relaxation stops, often at its first step in the second functional, once it is predicted to gain under 4 meV more in the first or 8 meV in the second (16 after its first step), and that gain is counted. One that runs out of steps may have up to 50 meV left. The size correction (after Kumagai and Oba) uses a static permittivity of 9 to 20 by axis. That correction takes the crystal as uniform, and served for the search's comparisons of sites, structures and spins in PBEsol and r²SCAN+rVV10, and for relaxation energies. For the formation energies and levels it was then replaced, in each functional and supercell, by a like correction for a Gaussian charge in a stack of dielectric slabs, one for each layer, with 0.5 Å of vacuum between them and the same overall permittivities. That includes a dipole across the nearest gap between layers, whose size was matched to the far atoms' potentials. None of the tests against measurements used the slabs. Of the structures in PBEsol, 60 began from random places, at charges of +2, +1, 0, −1 and −2, and 16 of these came to no usable end. Where PBEsol left other forms near the best there, the lowest few were relaxed in r²SCAN+rVV10 too. Last, three in PBEsol began from the best structure of a nearby charge. That stage found no clearly lower state that is counted.", "Only its likeliest places and some random ones were calculated, so a lower one may have been missed.", "A guest that takes a host atom's site, and leaves that atom between the others, can count as this defect too, but the search often misses such forms. The values aren't compared with those of the two as separate defects, which may cost less.", "Only the nearest neighbours are listed, so longer bonds may be left out.", "Every value leaves out spin–orbit coupling, which in r²SCAN+rVV10 hardly changes the host's gap.", "The host was relaxed with its symmetry kept. On a coarser k-mesh that both codes took, VASP's gap with the supercell's PAW files differs from our DFT code's in HSE06 by −0.004 eV (−0.3%), and in DD-RSH-CAM by +0.008 eV (+0.7%).", "DD-RSH-CAM's share of exact exchange comes from the electronic permittivity in r²SCAN, and wasn't made self-consistent. Fitted to the screening in the random-phase approximation on r²SCAN's bands, its inverse range is 1.32 Å⁻¹.", "The search can still miss a lower structure. In 91 settled defects of a random sample, twelve further random starting structures at each charge that they held lowered the least energy at some Fermi level by over 0.1 eV in 11, in r²SCAN's first supercell. The median of those falls was 0.4 eV (17% of the gap), and the largest 1.9 eV. Counting unstable charges too, 27 of 424 states fell by over 0.1 eV. This record's values include no such further random structures.", "To scale any error here, 0.1 eV is 8.4% of this crystal's gap in HSE06. The tests and other runs of ours that the methods' notes cite mostly used earlier builds of the programs."], "on r²SCAN+rVV10": ["Aligned by the mean electrostatic potential, HSE06's valence-band top lies 0.25 eV below r²SCAN+rVV10's, and its conduction-band bottom 0.08 eV above r²SCAN+rVV10's, whose gap is 0.86 eV with the supercell's settings. Unless it is said below, a deep level stays put while those edges move, so its depth changes by that edge's shift.", "With r²SCAN+rVV10, VASP also relaxed the states that are stable or nearly so in a larger supercell, of 114 atoms whose images lie 15.4 Å apart, and corrected them likewise. That changed their energies by −0.03 eV at +1, +0.01 eV at 0 and 0.00 eV at −1. In that cell they and the perfect crystal were last relaxed with four k-points in place of one, which by itself changed their energies by up to 0.02 eV, except that a state with a trapped or a widely spread carrier kept one, and takes that change from a state without it. The results include those changes, while the structures are the first cell's. Any other charge takes the change of the nearest one that was repeated. Counting from the valence-band top, the first cell alone gave no level in the gap.", "Where one more hole or electron leaves the structure and the other spins much as they were, the number of such carriers that are taken to move with their band edge grows by at most one, and beyond the stable charges it doesn't fall. ", "No positive state was found to be stable in the gap (though the crossing (+2/0) lies only 0.26 eV inside the valence band).", "At a charge of −1, with one unpaired electron and 69% of the atoms' spin on four Mo, it has 3 Mo at 2.08 Å. At a charge of 0, it has 3 Mo at 2.06 Å.", "At a charge of +2 it or the atoms near it can rearrange, but the best such structure that was found misses being stable by 0.52 eV where it comes nearest: it has 3 Mo at 2.09 Å and 1 Te at 2.23 Å, and one Te atom has moved 1.3 Å away from it, and two Te have formed a bond of 2.92 Å.", "From its element at 0 K, whatever else that would form, it costs 2.78 eV less.", "Each layer's mean position in its plane was held, since in a supercell one defect can make whole layers slide, as it couldn't in a large crystal.", "These further numbers aren't settled. A state at a charge of +1 isn't counted, since a carrier is too loosely held for this method to be trusted on its energy. If it is counted, then by r²SCAN+rVV10's own states, at +2, +1, 0, −1 and −2, (+1/0) lies 0.03 eV above the valence-band top. A carrier in a wide orbital is counted from its band edge there, and moves with it from r²SCAN to HSE06. The energy of so spread a hole depends on the cell. At its one k-point, the perfect crystal's highest filled level lies 0.14 eV below the valence-band top.", "O₂ is taken as no richer than at 1000 K and 1 bar, and all else is at 0 K.", "At a charge of −2, where it isn't stable, the last carriers may be the band's own, which only so small a cell holds near the defect. The level (0/−1) lies inside r²SCAN's own conduction band, and would leave the gap if it moved with that edge to HSE06's. The level (0/−1) lies so near the conduction-band bottom that the charge −1 may not be stable.", "The chemical potentials rest on energies at 0 K in r²SCAN+rVV10, by our DFT code, of the elements, the host and any competing phases, each relaxed within its symmetry and searched for lower magnetic states in small cells. Those phases were picked from lists of known and predicted crystals by earlier calculations and learned potentials' estimates, so one may have been missed. Unmeasured cells that seem to be only the host with a little of the guest weren't counted."], "on HSE06": ["Our DFT code then relaxed the perfect cell and five of the defect's structures in HSE06, on the same lattice but without dispersion forces. The perfect cell's atoms moved by up to 0.02 Å, which gained 0.15 eV, and the defect's structures were given the same moves beforehand. The valence-band top and the gap of 1.21 eV are HSE06's by our DFT code for the crystal's own cell, whose atoms were relaxed likewise, but on a k-mesh and with its symmetry kept. That widened the gap by 0.02 eV.", "At each structure's end our DFT code searched for a lower electronic state, with the net spin free. The atoms were held in that search, so it can miss a state that is lower only once they have moved. At a charge of −2 it found a state 0.13 eV lower, with a net moment of 2.0 μB, which isn't counted, since the host's atoms take moments in it.", "With r²SCAN+rVV10, VASP also relaxed the states that are stable or nearly so in a larger supercell, of 114 atoms whose images lie 15.4 Å apart, and corrected them likewise. That changed their energies by −0.03 eV at +1, +0.01 eV at 0 and 0.00 eV at −1. In that cell they and the perfect crystal were last relaxed with four k-points in place of one, which by itself changed their energies by up to 0.02 eV, except that a state with a trapped or a widely spread carrier kept one, and takes that change from a state without it. HSE06 wasn't run in that cell, and its energies at those charges are given the same changes. Any other charge takes the change of the nearest one that was repeated.", "As the Fermi level rises through the gap, the defect's charge goes from 0 to −1. (0/−1) lies 1.09 eV above the valence-band top and 0.12 eV below the conduction-band bottom. No positive state was found to be stable in the gap (though the crossing (+2/0) lies only 0.40 eV inside the valence band).", "Counting from the valence-band top, the study from r²SCAN+rVV10's energies, in HSE06's gap of 1.19 eV on r²SCAN's structure, has (0/−1) at 1.18 eV.", "At a charge of −1, with one unpaired electron and 77% of the atoms' spin on five Mo, it has 3 Mo at 2.08 Å. At a charge of 0, it has 3 Mo at 2.06 Å.", "The defect's own relaxation in HSE06 gained 0.01 eV at +2, 0.00 eV at 0, 0.01 eV at −1 and 0.01 eV at −2.", "Each layer's mean position in its plane was held, since in a supercell one defect can make whole layers slide, as it couldn't in a large crystal.", "These further numbers aren't settled. A state at a charge of +1 isn't counted, since a carrier is held only weakly or loosely, and a distortion that wasn't calculated might trap it. If it is counted, then by HSE06's own states, at +2, +1, 0, −1 and −2, (+1/0) lies 0.12 eV above the valence-band top. The energy of so spread a hole depends on the cell. At its one k-point, the perfect crystal's highest filled level lies 0.14 eV below the valence-band top, and the hole gains up to 0.09 eV by exchange with itself."], "on DD-RSH-CAM": ["Our DFT code then relaxed the perfect cell and six of the defect's structures in DD-RSH-CAM, on the same lattice but without dispersion forces. The perfect cell's atoms moved by up to 0.02 Å, which gained 0.10 eV, and the defect's structures were given the same moves beforehand. The valence-band top and the gap of 1.14 eV are DD-RSH-CAM's by our DFT code for the crystal's own cell, whose atoms were relaxed likewise, but on a k-mesh and with its symmetry kept. That widened the gap by 0.01 eV. DD-RSH-CAM's share of exact exchange falls from 100% at short range to 6% at long range, which is the inverse of the crystal's electronic permittivity, and is half way between at 0.4 Å. Where a band edge is made of d levels whose shell isn't full, DD-RSH-CAM's gap can be far too wide: by 1 to 3 eV in the monoxides from MnO to NiO (Liu et al., 2020, J. Phys.: Condens. Matter 32, 015502). In our tests it is 0.7 eV too wide in TiO₂, whose shell is empty, and in LiCoO₂, whose cobalt has no moment, it is 6.5 eV where HSE06 gives 4.2.", "At each structure's end our DFT code searched for a lower electronic state, with the net spin free. The atoms were held in that search, so it can miss a state that is lower only once they have moved. At a charge of −2 that search didn't finish.", "At a charge of −1 the defect was also relaxed from the structure and spin that it has in HSE06, which gave no clearly lower state that it holds tightly.", "With r²SCAN+rVV10, VASP also relaxed the states that are stable or nearly so in a larger supercell, of 114 atoms whose images lie 15.4 Å apart, and corrected them likewise. That changed their energies by −0.03 eV at +1, +0.01 eV at 0 and 0.00 eV at −1. In that cell they and the perfect crystal were last relaxed with four k-points in place of one, which by itself changed their energies by up to 0.02 eV, except that a state with a trapped or a widely spread carrier kept one, and takes that change from a state without it. DD-RSH-CAM wasn't run in that cell, and its energies at those charges are given the same changes. Any other charge takes the change of the nearest one that was repeated.", "As the Fermi level rises through the gap, the defect's charge seems to go from 0 to −1. (0/−1) isn't settled, and came out 0.90 eV above the valence-band top and 0.24 eV below the conduction-band bottom. No positive state was found to be stable in the gap (though the crossing (+2/0) lies only 0.37 eV inside the valence band).", "Counting from the valence-band top, the study from r²SCAN+rVV10's energies, in HSE06's gap of 1.2 eV, has (0/−1) at 1.18 eV. That puts (0/−1) 0.01 eV below HSE06's conduction-band bottom.", "At a charge of −1, with one unpaired electron and 64% of the atoms' spin on three Mo, it has 3 Mo at 2.02 to 2.07 Å. At a charge of 0, it has 3 Mo at 2.06 Å.", "At a charge of +2 it can rearrange, but the best such structure that was found misses being stable by 0.73 eV where it comes nearest: it has 3 Mo at 2.09 Å and 1 Te at 2.21 Å, and one Te atom has moved 1.3 Å away from it, and two Te have formed a bond of 2.93 Å.", "The defect's own relaxation in DD-RSH-CAM gained 0.01 eV at +2, 0.00 eV at 0, 0.14 eV at −1 and 0.00 eV at −2.", "The following capture's numbers are only for information, and aren't settled, since its level isn't. At a charge of −1 the defect can capture a hole from the valence-band top, which frees 0.90 eV. The atoms then move, by 3.1 amu^½ Å in mass-weighted distance, and give 0.26 eV to phonons, so the emission peaks at 0.64 eV. By the forces that set off that motion, the phonons' mean energy is 20 meV, and so the Huang–Rhys factor is 13. That makes the band 0.17 eV wide at half its height in the cold, and 0.28 eV at 300 K. The two states' parabolas cross 0.39 eV up, which is the classical barrier to capture without light. Any error in DD-RSH-CAM's gap passes into these energies.", "Each layer's mean position in its plane was held, since in a supercell one defect can make whole layers slide, as it couldn't in a large crystal. ", "These further numbers aren't settled. A state at a charge of +1 isn't counted, since a carrier is held only weakly or loosely, and a distortion that wasn't calculated might trap it. If it is counted, then by DD-RSH-CAM's own states, at +2, +1, 0, −1 and −2, (+1/0) lies 0.15 eV above the valence-band top. The energy of so spread a hole depends on the cell. At its one k-point, the perfect crystal's highest filled level lies 0.13 eV below the valence-band top, and the hole gains up to 0.11 eV by exchange with itself."]}, "run_times": ["HSE06 single point, with a search for lower states, in our DFT code (54 atoms): 2,891 s on 8 vCPUs (Intel Xeon).", "HSE06 relaxation, with a search for lower states, in our DFT code, 6 runs (54 to 55 atoms): 636 to 11,882 s each on 8 vCPUs (AMD EPYC, Intel Xeon).", "HSE06 band edges of the host in our DFT code, 2 runs (6 atoms): 17 to 19 s each on 16 vCPUs (AMD EPYC, Intel Xeon).", "HSE06 relaxation of the host's own cell in our DFT code (6 atoms): 12 s on 8 vCPUs (AMD EPYC).", "DD-RSH-CAM single point, with a search for lower states, in our DFT code, 2 runs (54 to 55 atoms): 433 to 1,320 s each on 8 vCPUs (AMD EPYC).", "DD-RSH-CAM relaxation, with a search for lower states, in our DFT code, 7 runs (54 to 55 atoms): 913 to 10,278 s each on 8 vCPUs (AMD EPYC, Intel Xeon).", "DD-RSH-CAM band edges of the host in our DFT code, 2 runs (6 atoms): 20 to 57 s each on 16 vCPUs (AMD EPYC, Intel Xeon).", "DD-RSH-CAM relaxation of the host's own cell in our DFT code (6 atoms): 12 s on 8 vCPUs (AMD EPYC).", "HSE06 single point of a reference in our DFT code (2 atoms): 10 s on 8 vCPUs (AMD EPYC).", "r²SCAN+rVV10 single point, with a search for lower states, in our DFT code, 3 runs (54 to 55 atoms): 202 to 865 s each on 8 vCPUs (AMD EPYC, Intel Xeon).", "r²SCAN+rVV10 single point of a reference in our DFT code (2 atoms): 19 s on 8 vCPUs (AMD EPYC).", "G₀W₀ of the host in our DFT code (6 atoms): 52 s on 16 vCPUs (Intel Xeon).", "G₀W₀ of a doped supercell in our DFT code (55 atoms): 387 s on 16 vCPUs (Intel Xeon)."]}